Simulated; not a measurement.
{"material": "amorphous SiO₂/largely crystalline HfO₂ with an oxide layer of 75% Sr and 25% Ba", "family": "dipole layers between amorphous silica and largely crystalline hafnia", "design": {"dopant": "Ba", "codopant": "Sr", "share": 75}, "added_cations_1e14_per_cm2": {"Ba": 1.81, "Sr": 5.44}, "method": "Learned potentials made this structure. NEP89 quenched the two films, and PET-MAD relaxed them, and then, with every mass set to 25 u, melted the middle of the stack at 5000 K, held it at 3200 K for 4.5 ps, cooled it to 1400 K in 9 ps and then to 100 K, and relaxed it. r²SCAN at 500 eV (PAW, Γ point, dipole correction) then relaxed it for up to 12 steps, towards 0.12 eV/Å. Atoms tagged 0 stayed where the potentials put them, and those tagged 2 moved as one body. The undoped stacks' and crystalline oxides' values were calculated beforehand in the DFT code, with the same PAW files. A threshold shift is the vacuum step of a blank, which is the same stack with a layer of HfO₂, less this stack's.", "check_against_measurements": "This method missed its check: for six elements, differences between mean shifts were 0.32 V off, where 0.25 was allowed and predicting no change gives 0.44. That supports a large change's direction, and not its size. The other quantities are unchecked. No measured shift was compared for Ba. Measured with Sr alone, in other stacks: the most negative of five caps of unknown dose (Kirsch et al., Applied Physics Letters, 2008), whose shifts were 0.25 to 0.6 V in size (Sivasubramani et al., VLSI Symposium 2007).", "limits": "There is no silicon channel, gate metal or fixed charge, and the layer was put at the interface by hand. The potentials have no explicit long-range electrostatics. PET-MAD's energies favour large dipoles more than r²SCAN's do, so it probably exaggerates differences between layers. The slab's free faces can set its gap. The melt's height is fixed by an assumed volume for each oxide, which the added thickness mostly repeats.", "note": "This is one small glass. Its step scatters from glass to glass by 0.6 to 1.2 V, depending on the layer, so only the mean of many is a prediction. A state's shares are as the DFT code divides it among the atoms, and another division would give other shares.", "zero_of_the_shifts": "The blank only adds HfO₂ to HfO₂, which should shift nothing, yet its vacuum step lies 0.26 ± 0.05 V from that of the stack with no layer, for an unknown cause. So the zero of these shifts is unsure by about that much, and those from the blank were mostly more negative than the measured ones.", "threshold_shift_of_all_cells_V": {"mean": -1.08, "standard_error": 0.088, "cells": 127, "mean_from_the_stack_with_no_layer": -0.823}, "r2SCAN": {"vacuum_step_hafnia_less_silica_eV": -1.04, "slab_gap_eV": 4.077, "highest_filled_state_shares": {"O": 0.95, "Si": 0.0, "Hf": 0.04, "Ba": 0.0, "Sr": 0.0}, "lowest_empty_state_shares": {"O": 0.44, "Si": 0.01, "Hf": 0.53, "Ba": 0.01, "Sr": 0.02}, "threshold_shift_V": -0.131, "largest_force_left_eV_per_angstrom": 0.129, "dopants": {"Ba": {"effective_coordination_number": 6.01, "oxygen_bond_angstrom": 2.768, "share_of_its_oxygens_on_Si": 0.31, "share_of_its_oxygens_on_Hf": 0.77}, "Sr": {"effective_coordination_number": 4.81, "oxygen_bond_angstrom": 2.519, "share_of_its_oxygens_on_Si": 0.5, "share_of_its_oxygens_on_Hf": 0.58}}, "Si_O_Si_bridges": 42, "oxygens_on_one_Si": 12, "O_O_bonds": 0}, "structure_from_the_learned_potentials": {"cell_angstrom": [10.5, 10.5, 29.0], "elements": "O O O O O Si Si O O O O O O O Si O O Si O O O Si Si Si Si O O Si O O O Si O Si O O O O O O O Si O O O Si O Si O O Si Si O O Si O Si O O Si Si O O O Si O Si O O Si O Si Hf Hf Hf Hf Hf O O O O Hf O O Hf O Hf Hf Hf O O O O Hf O Hf O O O O O O O O O O O O O O O Hf Hf O Hf O Hf O O O Hf O Hf O O O O Hf O Hf O Hf Hf Hf O O O O O O O O O Hf Ba O Sr O Sr O O Sr Sr Ba O Sr O Sr O O", "tags": "1110111100111110000111101000101100000110110110000100000100101100011000012121212121222121221112221112222122112112122122121111221111112122122122111111111111111111", "positions_angstrom": [[3.887, 6.447, 16.078], [2.649, 8.411, 10.606], [2.15, 4.696, 9.966], [6.349, 4.383, 5.641], [6.705, 8.867, 9.218], [3.919, 7.484, 14.776], [4.703, 5.106, 12.767], [2.684, 8.421, 14.488], [3.03, 7.819, 5.993], [0.044, 4.913, 8.372], [10.02, 0.265, 9.927], [8.226, 1.881, 11.531], [10.235, 0.685, 12.589], [7.729, 4.613, 11.156], [6.101, 3.067, 14.857], [4.617, 9.996, 6.162], [5.6, 1.878, 5.647], [1.66, 4.864, 8.428], [2.139, 3.711, 7.396], [4.039, 6.384, 13.522], [7.524, 7.252, 11.368], [7.893, 3.115, 10.533], [2.499, 9.238, 9.256], [7.954, 4.515, 5.905], [6.844, 5.936, 10.692], [3.749, 8.804, 8.342], [10.024, 2.492, 7.327], [2.183, 3.877, 5.775], [6.648, 2.863, 9.617], [4.959, 3.397, 7.721], [1.98, 2.289, 11.224], [2.096, 3.886, 11.426], [3.728, 3.622, 5.345], [8.817, 10.15, 6.041], [9.662, 0.844, 5.31], [1.021, 2.878, 5.179], [1.15, 9.013, 8.34], [5.626, 4.149, 13.66], [6.598, 6.247, 9.134], [2.187, 6.271, 7.833], [3.47, 4.216, 12.222], [3.143, 1.24, 10.715], [5.723, 0.973, 8.12], [9.633, 8.259, 9.797], [2.542, 0.343, 9.5], [6.803, 7.678, 8.192], [1.872, 5.429, 5.366], [10.202, 9.527, 8.824], [5.679, 7.827, 7.023], [5.317, 3.56, 16.211], [5.149, 3.364, 6.093], [10.038, 2.383, 5.699], [9.385, 9.998, 7.543], [8.171, 4.303, 7.521], [5.798, 0.552, 6.538], [4.229, 2.22, 9.993], [9.48, 3.697, 8.269], [8.848, 3.365, 5.159], [0.896, 4.518, 12.26], [4.233, 8.568, 6.828], [8.783, 8.292, 11.231], [9.287, 3.156, 9.739], [7.244, 10.468, 6.158], [8.555, 5.945, 5.389], [9.135, 7.288, 6.108], [5.429, 5.78, 11.47], [5.34, 2.343, 8.86], [8.223, 7.359, 7.467], [0.26, 7.228, 6.286], [1.817, 6.752, 6.321], [8.934, 8.699, 5.307], [9.25, 0.526, 11.368], [0.94, 1.414, 23.405], [9.79, 1.42, 19.648], [3.535, 3.164, 22.32], [0.719, 9.089, 17.741], [8.783, 6.664, 22.296], [8.848, 3.114, 20.193], [2.419, 4.912, 22.024], [10.365, 3.701, 16.891], [7.664, 4.915, 22.012], [0.479, 1.746, 16.62], [4.906, 3.168, 23.793], [7.348, 10.158, 23.83], [6.2, 1.412, 23.416], [1.092, 10.373, 19.195], [3.536, 6.666, 22.317], [3.255, 6.505, 18.143], [8.781, 10.164, 22.296], [2.092, 3.161, 23.841], [1.514, 7.248, 17.722], [8.672, 6.619, 20.181], [5.352, 8.226, 15.102], [6.2, 4.914, 23.413], [10.15, 3.163, 23.772], [0.945, 4.911, 23.407], [4.349, 8.294, 17.852], [0.884, 2.231, 14.754], [0.554, 10.103, 16.058], [4.945, 1.42, 21.834], [4.946, 8.414, 21.833], [7.349, 6.664, 23.828], [2.091, 6.664, 23.833], [6.366, 10.029, 19.602], [7.665, 8.413, 22.009], [10.192, 1.417, 21.815], [8.874, 10.147, 20.191], [5.415, 5.526, 18.185], [10.193, 8.418, 21.817], [2.362, 1.578, 17.226], [4.782, 1.456, 18.142], [6.202, 8.411, 23.412], [4.854, 8.599, 19.762], [7.348, 3.165, 23.83], [0.944, 8.415, 23.404], [7.385, 6.233, 15.737], [3.534, 10.167, 22.316], [4.904, 10.167, 23.788], [3.794, 10.364, 20.162], [2.09, 10.164, 23.837], [5.999, 7.096, 16.777], [3.56, 6.947, 20.079], [5.635, 1.407, 19.927], [9.944, 5.587, 14.97], [10.151, 6.665, 23.771], [4.904, 6.665, 23.793], [3.773, 2.761, 20.048], [8.05, 8.518, 19.278], [7.744, 3.351, 15.007], [8.692, 4.689, 16.176], [9.512, 8.291, 17.963], [7.079, 5.27, 19.655], [8.782, 3.165, 22.297], [4.634, 3.594, 18.063], [2.417, 1.416, 22.022], [10.193, 4.912, 21.819], [2.864, 4.552, 17.946], [2.42, 8.418, 22.023], [4.943, 4.918, 21.834], [8.217, 5.102, 18.112], [10.148, 10.17, 23.77], [7.664, 1.413, 22.018], [0.966, 2.504, 19.4], [2.553, 1.336, 19.17], [1.825, 4.707, 15.273], [6.394, 7.27, 19.621], [1.838, 0.13, 13.734], [6.243, 3.316, 19.439], [0.051, 4.816, 19.316], [3.717, 0.347, 11.888], [5.826, 1.529, 14.625], [9.706, 3.056, 13.314], [5.208, 9.007, 11.032], [9.164, 8.014, 14.938], [9.394, 1.159, 17.743], [5.569, 10.455, 16.359], [9.811, 7.909, 12.393], [1.083, 6.835, 11.315], [7.072, 8.625, 17.36], [8.166, 9.786, 11.515]]}, "structure_after_r2SCAN": {"cell_angstrom": [10.5, 10.5, 29.0], "elements": "O O O O O Si Si O O O O O O O Si O O Si O O O Si Si Si Si O O Si O O O Si O Si O O O O O O O Si O O O Si O Si O O Si Si O O Si O Si O O Si Si O O O Si O Si O O Si O Si Hf Hf Hf Hf Hf O O O O Hf O O Hf O Hf Hf Hf O O O O Hf O Hf O O O O O O O O O O O O O O O Hf Hf O Hf O Hf O O O Hf O Hf O O O O Hf O Hf O Hf Hf Hf O O O O O O O O O Hf Ba O Sr O Sr O O Sr Sr Ba O Sr O Sr O O", "tags": "1110111100111110000111101000101100000110110110000100000100101100011000012121212121222121221112221112222122112112122122121111221111112122122122111111111111111111", "positions_angstrom": [[3.977, 6.888, 15.959], [2.679, 8.408, 10.627], [2.2, 4.636, 9.931], [6.349, 4.383, 5.641], [6.69, 8.858, 9.223], [4.0, 7.738, 14.558], [4.8, 5.234, 12.655], [2.695, 8.512, 14.092], [3.03, 7.819, 5.993], [0.044, 4.913, 8.372], [10.035, 0.266, 9.948], [8.238, 1.855, 11.527], [10.209, 0.669, 12.636], [7.684, 4.574, 11.146], [6.459, 3.489, 14.76], [4.617, 9.996, 6.162], [5.6, 1.878, 5.647], [1.66, 4.864, 8.428], [2.139, 3.711, 7.396], [4.081, 6.478, 13.445], [7.721, 7.177, 11.353], [7.881, 3.082, 10.531], [2.491, 9.213, 9.269], [7.954, 4.515, 5.905], [6.926, 5.958, 10.65], [3.749, 8.804, 8.342], [10.024, 2.492, 7.327], [2.183, 3.877, 5.775], [6.638, 2.81, 9.628], [4.959, 3.397, 7.721], [2.037, 2.32, 11.328], [2.175, 3.948, 11.416], [3.728, 3.622, 5.345], [8.817, 10.15, 6.041], [9.662, 0.844, 5.31], [1.021, 2.878, 5.179], [1.15, 9.013, 8.34], [5.835, 4.37, 13.493], [6.652, 6.239, 9.098], [2.187, 6.271, 7.833], [3.592, 4.29, 12.161], [3.16, 1.264, 10.708], [5.723, 0.973, 8.12], [9.609, 8.276, 9.733], [2.52, 0.326, 9.552], [6.803, 7.678, 8.192], [1.872, 5.429, 5.366], [10.202, 9.527, 8.824], [5.679, 7.827, 7.023], [5.604, 4.049, 16.041], [5.149, 3.364, 6.093], [10.038, 2.383, 5.699], [9.385, 9.998, 7.543], [8.171, 4.303, 7.521], [5.798, 0.552, 6.538], [4.185, 2.257, 9.944], [9.48, 3.697, 8.269], [8.848, 3.365, 5.159], [1.036, 4.615, 12.31], [4.233, 8.568, 6.828], [8.92, 8.268, 11.214], [9.273, 3.152, 9.738], [7.244, 10.468, 6.158], [8.555, 5.945, 5.389], [9.135, 7.288, 6.108], [5.47, 5.977, 11.383], [5.332, 2.341, 8.85], [8.223, 7.359, 7.467], [0.26, 7.228, 6.286], [1.817, 6.752, 6.321], [8.934, 8.699, 5.307], [9.247, 0.495, 11.382], [1.239, 2.007, 23.226], [10.077, 2.008, 19.492], [3.833, 3.758, 22.141], [0.976, 9.534, 17.771], [9.082, 7.257, 22.117], [9.128, 3.703, 20.0], [2.717, 5.506, 21.845], [10.598, 4.058, 16.638], [7.962, 5.508, 21.833], [0.729, 2.092, 16.461], [5.204, 3.762, 23.614], [7.646, 10.752, 23.651], [6.498, 2.006, 23.237], [1.398, 10.969, 19.058], [3.834, 7.259, 22.138], [3.503, 7.022, 18.04], [9.08, 10.757, 22.116], [2.39, 3.755, 23.662], [1.68, 7.67, 17.933], [8.96, 7.21, 19.993], [5.395, 8.562, 14.779], [6.499, 5.507, 23.234], [10.448, 3.757, 23.592], [1.243, 5.505, 23.227], [4.544, 8.819, 17.674], [1.037, 2.433, 14.567], [1.004, 10.429, 16.03], [5.243, 2.014, 21.655], [5.244, 9.008, 21.654], [7.647, 7.257, 23.648], [2.389, 7.258, 23.654], [6.639, 10.577, 19.349], [7.963, 9.007, 21.83], [10.49, 2.011, 21.636], [9.152, 10.717, 20.018], [5.727, 6.088, 17.976], [10.491, 9.011, 21.638], [2.629, 2.223, 17.036], [5.056, 2.027, 17.978], [6.5, 9.005, 23.232], [5.117, 9.151, 19.584], [7.647, 3.758, 23.65], [1.242, 9.008, 23.225], [7.626, 6.731, 15.499], [3.832, 10.76, 22.137], [5.203, 10.76, 23.609], [4.099, 10.949, 19.977], [2.388, 10.758, 23.658], [6.203, 7.562, 16.489], [3.884, 7.495, 19.942], [5.927, 1.968, 19.755], [10.401, 6.301, 15.065], [10.449, 7.258, 23.592], [5.203, 7.259, 23.614], [4.084, 3.328, 19.88], [8.274, 9.109, 19.11], [8.059, 3.933, 14.841], [9.049, 5.275, 16.001], [9.696, 8.886, 17.765], [7.407, 5.844, 19.465], [9.08, 3.758, 22.118], [4.958, 4.153, 17.909], [2.715, 2.01, 21.842], [10.491, 5.506, 21.64], [3.158, 5.067, 17.862], [2.718, 9.011, 21.844], [5.241, 5.512, 21.654], [8.551, 5.674, 17.918], [10.447, 10.763, 23.591], [7.962, 2.007, 21.839], [1.25, 3.087, 19.267], [2.842, 1.944, 18.994], [2.128, 4.881, 15.238], [6.662, 7.838, 19.466], [1.944, 0.361, 13.578], [6.542, 3.881, 19.266], [0.38, 5.425, 19.16], [3.808, 0.406, 11.875], [6.352, 1.917, 14.613], [9.795, 3.123, 13.169], [5.254, 9.019, 11.04], [9.353, 8.669, 14.887], [9.669, 1.566, 17.608], [5.676, 10.908, 16.256], [9.979, 8.04, 12.383], [1.586, 7.09, 12.234], [7.244, 9.098, 17.077], [8.201, 9.733, 11.53]]}, "run_times": ["melt and quench of 2 cells with the learned potential PET-MAD, 64 runs (160 atoms): 2,636 to 7,212 s each on 4 vCPUs (AMD EPYC, Intel Xeon).", "r²SCAN relaxation, 127 runs (160 atoms): 93 to 1,221 s each on 16 vCPUs (AMD EPYC, Intel Xeon).", "HSE06 single point, 4 runs (160 atoms): 686 to 1,504 s each on 16 vCPUs (AMD EPYC, Intel Xeon)."]}